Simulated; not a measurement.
{"material": "Na on ZnS(110)", "family": "semiconductors under one contact", "design": {"semiconductor": "ZnS", "face": "(110)", "contact": "Na"}, "name": "Na on ZnS(110)", "semiconductor": "ZnS", "semiconductor_face": "(110)", "contact": "Na", "contact_structure": "bcc", "contact_space_group": "Im-3m", "spin": "none, so any magnetic order is left out", "terminating_element": null, "segregated_element": null, "method": "Periodic cells of alternating semiconductor and contact, each with two interfaces and its own orientation of the contact, which takes the strain. The learned potential PET-MAD chose each cell's endings and arrangement. Our DFT code then relaxed all but the semiconductor's middle in r²SCAN (PAW, 480 eV). A barrier joins r²SCAN's Fermi level to the bulk's HSE06 band edges through the electrostatic potential in that middle, with spin–orbit coupling in the valence edge. It and the interface energy are means of the cell's two interfaces. The interface energy is against the bulk semiconductor and the strained contact, whose strain energy is the learned potential's, at the chemical potentials given, which are in the middle of any range that is left free, and against the pure element for any added atoms. That with no reservoir has each cell at the potentials that favour it least, of those that the two crystals allow. A relaxation has settled once its forces are under 0.12 eV/Å and the next step promises under 0.03 eV, or once they are under 0.35 eV/Å and two steps have gained under 0.03 eV.", "check_against_measurements": {"summary": "The calculated electron barriers were compared with 84 published values, for cleanly laid metals and a few silicides on 16 semiconductors, and their difference between two semiconductors under one contact was 0.42 eV off (root mean square), or 0.38 eV without two partly finished cases. Diamond, SiC, GaN and ZnO were then set aside, as their barriers had been 0.6 to 1.2 eV off in separate checks of changing the contact, and on the other eleven it was 0.30 eV off, against 0.58 eV for predicting none, with barriers that were 0.16 eV too low on average, and nearly 0.4 eV on ZnS, ZnTe and CdTe. The difference between two contacts on one III–V crystal was worse than predicting none, and so was that between two nitrides or other such compounds on Si or Ge. On Ge, counting a later comparison, six of the seven contacts that were calculated under 0.35 eV measure 0.49 to 0.60. The ordered alloys, InAs, GaSb, AlSb, AlP, BP, BAs, BeTe, CdSe, the polar faces of CdS, compound contacts on any of these but Si and Ge, hole barriers, interface energies and the effect of changing the face are unchecked.", "properties": {"electron barrier": {"bar": "missed, with an error in a change of 0.42 eV, against a bar of 0.40 and 1.50 for predicting no change, once two partly finished cases are counted", "least_change_taken_as_resolved": "0.45 eV"}}, "failed": {"a barrier's change between two contacts on one III–V crystal": "an error in a change of 0.22 eV, against a bar of 0.40 and 0.17 for predicting no change", "a barrier's change between two nitrides or other such compounds on Si or Ge": "an error in a change of 0.36 eV, against a bar of 0.40 and 0.26 for predicting no change"}}, "notes": ["every interface is clean and at 0 K; the search lets the outer 3 to 4 Å of each crystal mix, which for a reactive metal can take up most or all of the contact, as that may be only 11 Å thick", "the search is short and can miss the lowest arrangement, and the barriers have no image lowering or band bending", "the k-mesh is shifted to leave out the zone's centre, so states at a band's very edge aren't sampled; a negative barrier means that the Fermi level lies in the band, and its size is rough", "VASP supplied the band edges' small steps from the k-mesh to the true extrema, and the spin–orbit shift"], "caution": "Some of these results are doubtful; see the notes after them.", "electron_barrier_eV": 0.39, "hole_barrier_eV": 2.97, "hse06_band_gap_eV": 3.36, "interface_energy_J_per_m2": -1.71, "interface_energy_with_no_reservoir_J_per_m2": -0.94, "values_are": "means over the cells", "cells_without_a_result": 0, "barrier_standard_error_eV": 0.2, "barrier_standard_error_is": "from these cells' scatter", "chemical_potentials_against_the_elements_eV": {"Zn": -0.98, "S": -0.98, "Na": 0.0}, "cells": [{"contact_face": "(110)", "contact_strains_percent": [4.2, 4.2], "area_angstrom2": 82.1, "formula": "Na30S53Zn44", "electron_barrier_eV": 0.85, "hole_barrier_eV": 2.51, "interface_energy_J_per_m2": -1.85, "rough_electron_barriers_at_the_semiconductors_upper_and_lower_faces_from_the_field_in_its_middle_eV": [1.18, 0.51], "depth_of_the_deepest_atom_whose_bonding_differs_from_the_bulks_angstrom": 3.7, "k_mesh": [4, 4, 1], "largest_force_eV_per_angstrom": 0.095, "relaxation_settled": true, "thickest_mixed_layer_angstrom": 4.9, "contact_atoms": 30, "contact_atoms_over_3.6_angstrom_from_the_semiconductors": 2, "structure_from_the_learned_potential": {"lattice_angstrom": [[7.62, 0.0, 0.0], [0.0, 10.776, 0.0], [2.232, -5.097, 34.983]], "species": ["Zn", "Na", "Na", "Na", "Na", "S", "Na", "S", "Na", "S", "Na", "S", "Na", "Na", "Na", "Na", "Zn", "Na", "S", "S", "S", "S", "Zn", "Zn", "Zn", "Zn", "S", "S", "Zn", "S", "Zn", "S", "S", "S", "S", "S", "Zn", "Zn", "Zn", "Zn", "S", "S", "S", "S", "Zn", "Zn", "Zn", "Zn", "S", "S", "S", "S", "Zn", "Zn", "Zn", "Zn", "S", "S", "S", "S", "Zn", "Zn", "Zn", "Zn", "S", "S", "S", "S", "Zn", "Zn", "Zn", "Zn", "S", "S", "S", "S", "Zn", "Zn", "Zn", "Zn", "S", "S", "S", "S", "Zn", "Zn", "Zn", "Zn", "S", "S", "S", "Zn", "Zn", "Zn", "S", "Zn", "Zn", "Zn", "Zn", "S", "S", "S", "S", "Zn", "Na", "Na", "S", "Na", "Na", "Na", "Na", "S", "S", "S", "Na", "Na", "Na", "Na", "Na", "Na", "S", "Na", "Na", "Na", "Na", "Na", "Na"], "cartesian_positions_angstrom": [[0.27, 8.118, -15.281], [3.182, 9.086, -14.679], [6.798, 10.969, -14.385], [4.769, 4.854, -14.11], [0.584, 3.859, -14.062], [0.855, 9.084, -13.115], [5.96, 7.744, -12.808], [4.649, 10.405, -12.834], [2.32, 1.016, -12.56], [2.853, 3.793, -12.592], [1.573, 6.342, -12.554], [6.683, 5.0, -12.028], [5.132, 2.396, -11.92], [6.636, 9.908, -11.032], [3.028, 8.97, -10.963], [1.084, 3.804, -10.417], [7.225, 6.401, -10.231], [4.134, 5.244, -10.274], [5.43, 7.665, -9.914], [1.767, 6.798, -9.781], [2.055, 1.312, -9.67], [5.931, 1.407, -9.489], [3.997, 0.433, -8.879], [0.237, 0.45, -8.697], [1.85, 7.9, -7.738], [5.633, 8.143, -7.654], [0.031, 4.141, -7.766], [3.865, 4.104, -7.739], [5.775, 2.852, -7.518], [3.697, 9.44, -7.532], [1.952, 2.9, -7.49], [0.019, 9.377, -7.493], [5.729, 6.751, -5.785], [5.701, 1.358, -5.725], [1.931, 6.72, -5.742], [1.882, 1.383, -5.739], [-0.016, 0.031, -5.623], [0.02, 5.367, -5.761], [3.775, 0.039, -5.636], [3.838, 5.357, -5.761], [0.0, 9.429, -3.81], [0.0, 4.041, -3.81], [3.81, 9.429, -3.81], [3.81, 4.041, -3.81], [1.905, 2.694, -3.81], [1.905, 8.082, -3.81], [5.715, 2.694, -3.81], [5.715, 8.082, -3.81], [1.905, 1.347, -1.905], [1.905, 6.735, -1.905], [5.715, 1.347, -1.905], [5.715, 6.735, -1.905], [3.81, 5.388, -1.905], [3.81, 0.0, -1.905], [7.62, 5.388, -1.905], [7.62, 0.0, -1.905], [3.81, 4.041, 0.0], [3.81, 9.429, 0.0], [0.0, 4.041, 0.0], [0.0, 9.429, 0.0], [5.715, 8.082, 0.0], [5.715, 2.694, 0.0], [1.905, 8.082, 0.0], [1.905, 2.694, 0.0], [5.715, 6.735, 1.905], [5.715, 1.347, 1.905], [1.905, 6.735, 1.905], [1.905, 1.347, 1.905], [0.0, 0.0, 1.905], [0.0, 5.388, 1.905], [3.81, 0.0, 1.905], [3.81, 5.388, 1.905], [0.0, 9.429, 3.81], [0.0, 4.041, 3.81], [3.81, 9.429, 3.81], [3.81, 4.041, 3.81], [1.905, 2.694, 3.81], [1.905, 8.082, 3.81], [5.715, 2.694, 3.81], [5.715, 8.082, 3.81], [1.912, 1.324, 5.737], [1.908, 6.765, 5.777], [5.708, 1.315, 5.732], [5.711, 6.775, 5.776], [3.812, 5.423, 5.636], [3.807, -0.049, 5.736], [-0.002, 5.425, 5.637], [0.003, -0.018, 5.679], [7.609, 4.001, 7.527], [3.823, 4.016, 7.546], [0.021, 9.434, 7.692], [5.68, 8.153, 7.648], [1.917, 2.675, 7.603], [1.948, 8.099, 7.685], [3.794, 9.491, 7.794], [5.7, 2.635, 7.624], [7.622, 5.705, 8.958], [3.856, 5.728, 8.974], [0.026, 0.478, 9.044], [5.743, 6.766, 9.651], [1.906, 1.564, 9.648], [1.922, 6.675, 9.686], [5.71, 1.461, 9.617], [3.773, 10.887, 9.725], [2.07, 3.952, 11.38], [5.922, 8.847, 11.473], [3.698, 10.235, 11.963], [2.065, 8.064, 12.042], [6.186, 5.375, 12.193], [1.342, 0.858, 12.394], [5.227, 2.171, 12.218], [0.086, 3.201, 13.1], [7.371, 7.658, 13.383], [3.882, 4.497, 13.497], [1.338, 5.566, 14.181], [3.97, 9.977, 14.658], [5.236, 6.623, 14.89], [2.167, 2.692, 14.862], [5.896, 3.26, 15.156], [-0.162, 9.598, 15.278], [1.992, 0.251, 16.009], [3.553, 5.083, 17.555], [7.556, 5.108, 17.724], [5.621, 8.21, 18.506], [4.027, 1.103, 17.82], [2.032, 8.631, 17.556], [0.482, 1.485, 17.965]]}, "structure_relaxed_in_r2scan": {"lattice_angstrom": [[7.62, 0.0, 0.0], [0.0, 10.776, 0.0], [2.315, -5.097, 34.962]], "species": ["Zn", "Na", "Na", "Na", "Na", "S", "Na", "S", "Na", "S", "Na", "S", "Na", "Na", "Na", "Na", "Zn", "Na", "S", "S", "S", "S", "Zn", "Zn", "Zn", "Zn", "S", "S", "Zn", "S", "Zn", "S", "S", "S", "S", "S", "Zn", "Zn", "Zn", "Zn", "S", "S", "S", "S", "Zn", "Zn", "Zn", "Zn", "S", "S", "S", "S", "Zn", "Zn", "Zn", "Zn", "S", "S", "S", "S", "Zn", "Zn", "Zn", "Zn", "S", "S", "S", "S", "Zn", "Zn", "Zn", "Zn", "S", "S", "S", "S", "Zn", "Zn", "Zn", "Zn", "S", "S", "S", "S", "Zn", "Zn", "Zn", "Zn", "S", "S", "S", "Zn", "Zn", "Zn", "S", "Zn", "Zn", "Zn", "Zn", "S", "S", "S", "S", "Zn", "Na", "Na", "S", "Na", "Na", "Na", "Na", "S", "S", "S", "Na", "Na", "Na", "Na", "Na", "Na", "S", "Na", "Na", "Na", "Na", "Na", "Na"], "cartesian_positions_angstrom": [[0.346, 8.036, -15.276], [3.211, 9.104, -14.768], [6.761, 10.926, -14.495], [4.761, 4.813, -14.156], [0.593, 3.836, -14.039], [0.877, 9.165, -13.104], [5.976, 7.745, -12.957], [4.642, 10.4, -12.85], [2.301, 1.02, -12.614], [2.871, 3.801, -12.554], [1.58, 6.373, -12.682], [6.696, 5.011, -12.014], [5.16, 2.367, -12.028], [6.637, 9.899, -11.115], [3.026, 8.942, -11.091], [1.116, 3.862, -10.443], [7.252, 6.435, -10.288], [4.18, 5.226, -10.335], [5.446, 7.676, -9.915], [1.784, 6.825, -9.784], [2.001, 1.346, -9.599], [5.874, 1.402, -9.503], [3.95, 0.408, -8.9], [0.161, 0.436, -8.717], [1.854, 7.907, -7.753], [5.637, 8.135, -7.674], [0.038, 4.12, -7.739], [3.86, 4.097, -7.728], [5.769, 2.847, -7.544], [3.699, 9.435, -7.52], [1.956, 2.858, -7.526], [0.013, 9.377, -7.484], [5.725, 6.751, -5.779], [5.703, 1.356, -5.722], [1.925, 6.723, -5.74], [1.886, 1.378, -5.723], [-0.012, 0.027, -5.625], [0.017, 5.367, -5.772], [3.779, 0.035, -5.637], [3.833, 5.358, -5.774], [0.0, 9.429, -3.81], [0.0, 4.041, -3.81], [3.81, 9.429, -3.81], [3.81, 4.041, -3.81], [1.905, 2.694, -3.81], [1.905, 8.082, -3.81], [5.715, 2.694, -3.81], [5.715, 8.082, -3.81], [1.905, 1.347, -1.905], [1.905, 6.735, -1.905], [5.715, 1.347, -1.905], [5.715, 6.735, -1.905], [3.81, 5.388, -1.905], [3.81, 0.0, -1.905], [7.62, 5.388, -1.905], [7.62, 0.0, -1.905], [3.81, 4.041, 0.0], [3.81, 9.429, 0.0], [0.0, 4.041, 0.0], [0.0, 9.429, 0.0], [5.715, 8.082, 0.0], [5.715, 2.694, 0.0], [1.905, 8.082, 0.0], [1.905, 2.694, 0.0], [5.715, 6.735, 1.905], [5.715, 1.347, 1.905], [1.905, 6.735, 1.905], [1.905, 1.347, 1.905], [0.0, 0.0, 1.905], [0.0, 5.388, 1.905], [3.81, 0.0, 1.905], [3.81, 5.388, 1.905], [0.0, 9.429, 3.81], [0.0, 4.041, 3.81], [3.81, 9.429, 3.81], [3.81, 4.041, 3.81], [1.905, 2.694, 3.81], [1.905, 8.082, 3.81], [5.715, 2.694, 3.81], [5.715, 8.082, 3.81], [1.911, 1.318, 5.7], [1.907, 6.787, 5.75], [5.715, 1.307, 5.686], [5.705, 6.796, 5.755], [3.806, 5.441, 5.647], [3.809, -0.047, 5.8], [-0.006, 5.449, 5.648], [0.007, -0.044, 5.773], [7.609, 4.005, 7.472], [3.81, 4.006, 7.472], [0.017, 9.484, 7.718], [5.732, 8.21, 7.667], [1.891, 2.624, 7.627], [1.901, 8.168, 7.682], [3.801, 9.494, 7.823], [5.709, 2.616, 7.611], [7.635, 5.68, 8.93], [3.869, 5.692, 8.914], [-0.046, -0.004, 9.993], [5.743, 6.703, 9.631], [1.866, 1.581, 9.611], [1.94, 6.621, 9.637], [5.726, 1.513, 9.551], [3.78, 11.067, 9.778], [2.299, 3.731, 11.358], [5.94, 8.84, 11.513], [3.722, 10.267, 12.016], [1.537, 8.581, 11.518], [6.242, 5.21, 12.138], [1.358, 0.827, 12.316], [5.511, 1.838, 12.197], [0.222, 3.162, 13.157], [7.365, 7.459, 13.431], [4.012, 4.334, 13.656], [1.514, 5.528, 13.908], [3.85, 9.76, 14.592], [5.314, 6.512, 14.83], [2.266, 2.56, 14.849], [6.051, 3.255, 15.114], [0.029, 9.484, 15.102], [2.064, 0.172, 16.113], [3.578, 4.983, 17.368], [7.645, 5.325, 17.496], [5.649, 8.158, 18.451], [4.048, 0.912, 17.907], [1.962, 8.652, 17.72], [0.597, 1.49, 17.986]]}}, {"contact_face": "(211)", "contact_strains_percent": [-0.2, -5.8], "area_angstrom2": 102.6, "formula": "Na40S73Zn63", "electron_barrier_eV": 0.12, "hole_barrier_eV": 3.24, "interface_energy_J_per_m2": -1.74, "rough_electron_barriers_at_the_semiconductors_upper_and_lower_faces_from_the_field_in_its_middle_eV": [-0.04, 0.28], "k_mesh": [4, 2, 1], "largest_force_eV_per_angstrom": 0.085, "relaxation_settled": true, "thickest_mixed_layer_angstrom": 4.7, "contact_atoms": 40, "contact_atoms_over_3.6_angstrom_from_the_semiconductors": 2, "structure_from_the_learned_potential": {"lattice_angstrom": [[3.81, 5.388, 0.0], [-11.43, 10.776, 0.0], [2.841, 0.491, 37.739]], "species": ["S", "S", "S", "S", "Na", "S", "Na", "Zn", "Na", "Na", "Na", "Na", "S", "Na", "S", "S", "Zn", "Na", "Na", "Na", "S", "Zn", "S", "S", "S", "Zn", "Zn", "Zn", "Zn", "S", "S", "Zn", "S", "Zn", "S", "Zn", "S", "Zn", "Zn", "Zn", "Zn", "Zn", "Zn", "Zn", "S", "S", "S", "S", "S", "S", "S", "S", "S", "S", "Zn", "Zn", "Zn", "Zn", "Zn", "S", "S", "S", "S", "S", "Zn", "Zn", "Zn", "Zn", "Zn", "S", "S", "S", "S", "S", "Zn", "Zn", "Zn", "Zn", "Zn", "S", "S", "S", "S", "S", "Zn", "Zn", "Zn", "Zn", "Zn", "S", "S", "S", "S", "S", "Zn", "Zn", "Zn", "Zn", "Zn", "S", "S", "S", "S", "S", "Zn", "Zn", "Zn", "Zn", "Zn", "S", "S", "S", "S", "S", "Zn", "Zn", "Zn", "Zn", "Zn", "S", "S", "S", "S", "S", "Zn", "Zn", "Zn", "Zn", "Zn", "Zn", "Zn", "Zn", "S", "S", "Zn", "S", "S", "Zn", "S", "Na", "Na", "Zn", "Na", "S", "Na", "S", "Na", "Na", "Na", "S", "Na", "S", "Na", "Na", "S", "S", "Na", "Na", "Na", "Na", "Na", "Na", "Na", "Na", "Na", "Na", "Na", "Na", "Na", "Na", "Na", "Na", "Na", "Na", "Na", "Na"], "cartesian_positions_angstrom": [[-9.45, 15.823, -16.38], [-6.254, 9.81, -16.773], [-5.828, 5.67, -16.378], [-2.084, 3.433, -16.147], [-3.182, 5.908, -15.915], [-9.904, 12.096, -15.99], [-7.164, 15.179, -14.841], [-0.775, 1.56, -15.538], [-5.897, 7.934, -14.76], [-7.565, 11.183, -14.755], [1.507, 3.46, -14.111], [-2.444, 9.733, -13.982], [-2.126, 6.96, -13.568], [-1.816, 4.104, -13.386], [-0.954, 1.156, -13.17], [-7.506, 13.215, -12.937], [-4.363, 6.353, -12.731], [-9.66, 11.37, -12.312], [-4.998, 12.005, -12.277], [0.329, 6.842, -12.007], [-3.986, 4.191, -11.68], [-5.804, 7.988, -11.631], [-7.871, 9.36, -11.641], [0.447, 4.174, -11.493], [-4.012, 9.606, -11.554], [-2.142, 8.282, -11.422], [-0.635, 2.23, -11.173], [-8.745, 14.164, -11.02], [-6.289, 14.095, -10.89], [-9.525, 12.199, -9.636], [-1.881, 6.754, -9.658], [-7.664, 10.704, -9.636], [-5.814, 12.15, -9.556], [-3.855, 5.397, -9.622], [-5.754, 6.781, -9.561], [-7.531, 15.884, -9.566], [2.028, 6.699, -9.464], [0.041, 5.376, -9.47], [-3.847, 10.817, -9.526], [-1.91, 8.091, -7.668], [-9.49, 13.454, -7.619], [-5.736, 8.089, -7.631], [-5.721, 13.439, -7.57], [-1.89, 2.73, -7.595], [-3.801, 4.059, -7.71], [-7.647, 9.432, -7.674], [0.026, 4.054, -7.613], [-3.822, 9.436, -7.656], [-7.601, 14.808, -7.508], [-5.708, 12.089, -5.705], [-1.91, 6.746, -5.757], [-5.711, 6.739, -5.73], [-9.526, 12.125, -5.725], [1.9, 6.76, -5.717], [-7.628, 10.759, -5.728], [-3.816, 5.381, -5.734], [-3.794, 10.764, -5.716], [-0.003, 0.025, -5.661], [0.0, 5.414, -5.683], [-7.62, 9.429, -3.81], [-3.81, 4.041, -3.81], [-3.81, 9.429, -3.81], [-7.62, 14.817, -3.81], [0.0, 4.041, -3.81], [-5.715, 13.47, -3.81], [-1.905, 8.082, -3.81], [-5.715, 8.082, -3.81], [1.905, 2.694, -3.81], [-1.905, 2.694, -3.81], [-5.715, 12.123, -1.905], [-1.905, 6.735, -1.905], [-5.715, 6.735, -1.905], [-9.525, 12.123, -1.905], [1.905, 6.735, -1.905], [-7.62, 10.776, -1.905], [-3.81, 5.388, -1.905], [-3.81, 10.776, -1.905], [0.0, 0.0, -1.905], [0.0, 5.388, -1.905], [-7.62, 9.429, 0.0], [-3.81, 4.041, 0.0], [-3.81, 9.429, 0.0], [-7.62, 14.817, 0.0], [0.0, 4.041, 0.0], [-5.715, 13.47, 0.0], [-1.905, 8.082, 0.0], [-5.715, 8.082, 0.0], [1.905, 2.694, 0.0], [-1.905, 2.694, 0.0], [-5.715, 12.123, 1.905], [-1.905, 6.735, 1.905], [-5.715, 6.735, 1.905], [-9.525, 12.123, 1.905], [1.905, 6.735, 1.905], [-7.62, 10.776, 1.905], [-3.81, 5.388, 1.905], [-3.81, 10.776, 1.905], [0.0, 0.0, 1.905], [0.0, 5.388, 1.905], [-7.62, 9.429, 3.81], [-3.81, 4.041, 3.81], [-3.81, 9.429, 3.81], [-7.62, 14.817, 3.81], [0.0, 4.041, 3.81], [-5.715, 13.47, 3.81], [-1.905, 8.082, 3.81], [-5.715, 8.082, 3.81], [1.905, 2.694, 3.81], [-1.905, 2.694, 3.81], [-5.737, 12.116, 5.741], [-1.884, 6.748, 5.73], [-5.711, 6.735, 5.732], [-9.543, 12.104, 5.737], [1.924, 6.741, 5.724], [-7.645, 10.749, 5.73], [-3.791, 5.386, 5.72], [-3.83, 10.813, 5.632], [0.006, -0.052, 5.741], [0.024, 5.4, 5.66], [-7.65, 14.776, 7.672], [-3.792, 9.401, 7.551], [0.049, 4.066, 7.64], [-7.658, 9.415, 7.692], [-3.778, 4.117, 7.703], [-1.892, 2.742, 7.568], [-1.84, 8.12, 7.6], [-5.764, 13.44, 7.665], [-5.747, 8.099, 7.604], [-9.491, 13.343, 7.692], [0.072, 5.987, 8.849], [-3.736, 11.223, 8.839], [-7.768, 10.715, 9.663], [-1.862, 6.874, 9.569], [-5.719, 12.032, 9.597], [3.512, 5.077, 9.791], [-9.672, 12.065, 9.658], [1.972, 6.866, 9.554], [-3.713, 5.404, 9.716], [-5.637, 6.796, 9.597], [-1.049, 3.87, 10.46], [-5.231, 9.316, 10.867], [2.123, 3.358, 10.962], [-6.409, 13.882, 11.643], [-7.771, 9.643, 11.731], [-1.868, 8.651, 11.654], [-3.316, 4.526, 11.842], [-3.766, 12.408, 11.526], [-9.102, 11.753, 12.774], [1.579, 7.329, 12.344], [0.414, 2.97, 12.648], [-4.943, 5.939, 13.44], [-3.655, 10.219, 13.056], [2.51, 4.248, 13.812], [-6.316, 10.418, 13.804], [-6.981, 13.096, 14.268], [1.063, 6.343, 14.838], [-9.929, 9.551, 16.27], [-0.354, 2.174, 15.291], [-1.09, 5.11, 13.611], [-3.109, 8.889, 15.384], [-4.316, 12.423, 14.786], [1.588, 4.74, 16.987], [-0.019, 7.588, 17.043], [-3.722, 5.617, 16.828], [-6.187, 8.806, 17.22], [-7.688, 12.242, 16.804], [-1.286, 4.456, 19.624], [-3.178, 7.975, 19.294], [-3.436, 11.184, 18.234], [-9.152, 8.752, 19.996], [-10.621, 12.353, 19.016], [-4.591, 4.329, 20.219], [-5.686, 7.205, 21.09], [-6.098, 10.674, 20.096], [-8.379, 14.728, 20.136], [2.943, 7.241, 22.447]]}, "structure_relaxed_in_r2scan": {"lattice_angstrom": [[3.81, 5.388, 0.0], [-11.43, 10.776, 0.0], [2.828, 0.447, 37.786]], "species": ["S", "S", "S", "S", "Na", "S", "Na", "Zn", "Na", "Na", "Na", "Na", "S", "Na", "S", "S", "Zn", "Na", "Na", "Na", "S", "Zn", "S", "S", "S", "Zn", "Zn", "Zn", "Zn", "S", "S", "Zn", "S", "Zn", "S", "Zn", "S", "Zn", "Zn", "Zn", "Zn", "Zn", "Zn", "Zn", "S", "S", "S", "S", "S", "S", "S", "S", "S", "S", "Zn", "Zn", "Zn", "Zn", "Zn", "S", "S", "S", "S", "S", "Zn", "Zn", "Zn", "Zn", "Zn", "S", "S", "S", "S", "S", "Zn", "Zn", "Zn", "Zn", "Zn", "S", "S", "S", "S", "S", "Zn", "Zn", "Zn", "Zn", "Zn", "S", "S", "S", "S", "S", "Zn", "Zn", "Zn", "Zn", "Zn", "S", "S", "S", "S", "S", "Zn", "Zn", "Zn", "Zn", "Zn", "S", "S", "S", "S", "S", "Zn", "Zn", "Zn", "Zn", "Zn", "S", "S", "S", "S", "S", "Zn", "Zn", "Zn", "Zn", "Zn", "Zn", "Zn", "Zn", "S", "S", "Zn", "S", "S", "Zn", "S", "Na", "Na", "Zn", "Na", "S", "Na", "S", "Na", "Na", "Na", "S", "Na", "S", "Na", "Na", "S", "S", "Na", "Na", "Na", "Na", "Na", "Na", "Na", "Na", "Na", "Na", "Na", "Na", "Na", "Na", "Na", "Na", "Na", "Na", "Na", "Na"], "cartesian_positions_angstrom": [[-9.423, 15.84, -16.373], [-6.164, 9.79, -16.798], [-5.798, 5.643, -16.28], [-2.013, 3.45, -15.982], [-3.157, 5.95, -16.004], [-9.876, 12.105, -15.92], [-7.055, 15.033, -15.004], [-0.739, 1.546, -15.505], [-6.036, 7.959, -14.848], [-7.435, 11.371, -14.98], [1.495, 3.502, -14.181], [-2.521, 9.665, -14.062], [-2.168, 6.949, -13.503], [-1.813, 4.133, -13.36], [-0.887, 1.11, -13.095], [-7.53, 13.251, -12.867], [-4.418, 6.38, -12.743], [-9.585, 11.372, -12.477], [-4.984, 12.005, -12.435], [0.356, 6.836, -12.14], [-4.02, 4.206, -11.666], [-5.836, 8.008, -11.591], [-7.887, 9.348, -11.55], [0.439, 4.177, -11.447], [-4.026, 9.601, -11.511], [-2.148, 8.263, -11.455], [-0.594, 2.186, -11.151], [-8.768, 14.2, -11.059], [-6.285, 14.058, -10.909], [-9.555, 12.17, -9.645], [-1.904, 6.748, -9.638], [-7.678, 10.7, -9.626], [-5.822, 12.134, -9.531], [-3.869, 5.38, -9.635], [-5.759, 6.775, -9.519], [-7.547, 15.852, -9.55], [2.027, 6.702, -9.421], [0.036, 5.402, -9.481], [-3.847, 10.814, -9.536], [-1.913, 8.077, -7.683], [-9.519, 13.427, -7.648], [-5.738, 8.096, -7.627], [-5.734, 13.419, -7.573], [-1.888, 2.742, -7.594], [-3.813, 4.054, -7.689], [-7.661, 9.418, -7.648], [0.024, 4.067, -7.605], [-3.818, 9.432, -7.645], [-7.622, 14.773, -7.478], [-5.712, 12.08, -5.684], [-1.913, 6.748, -5.745], [-5.713, 6.739, -5.716], [-9.532, 12.12, -5.715], [1.898, 6.761, -5.705], [-7.634, 10.755, -5.738], [-3.817, 5.381, -5.745], [-3.793, 10.76, -5.728], [-0.012, 0.028, -5.676], [-0.003, 5.414, -5.696], [-7.62, 9.429, -3.81], [-3.81, 4.041, -3.81], [-3.81, 9.429, -3.81], [-7.62, 14.817, -3.81], [0.0, 4.041, -3.81], [-5.715, 13.47, -3.81], [-1.905, 8.082, -3.81], [-5.715, 8.082, -3.81], [1.905, 2.694, -3.81], [-1.905, 2.694, -3.81], [-5.715, 12.123, -1.905], [-1.905, 6.735, -1.905], [-5.715, 6.735, -1.905], [-9.525, 12.123, -1.905], [1.905, 6.735, -1.905], [-7.62, 10.776, -1.905], [-3.81, 5.388, -1.905], [-3.81, 10.776, -1.905], [0.0, 0.0, -1.905], [0.0, 5.388, -1.905], [-7.62, 9.429, 0.0], [-3.81, 4.041, 0.0], [-3.81, 9.429, 0.0], [-7.62, 14.817, 0.0], [0.0, 4.041, 0.0], [-5.715, 13.47, 0.0], [-1.905, 8.082, 0.0], [-5.715, 8.082, 0.0], [1.905, 2.694, 0.0], [-1.905, 2.694, 0.0], [-5.715, 12.123, 1.905], [-1.905, 6.735, 1.905], [-5.715, 6.735, 1.905], [-9.525, 12.123, 1.905], [1.905, 6.735, 1.905], [-7.62, 10.776, 1.905], [-3.81, 5.388, 1.905], [-3.81, 10.776, 1.905], [0.0, 0.0, 1.905], [0.0, 5.388, 1.905], [-7.62, 9.429, 3.81], [-3.81, 4.041, 3.81], [-3.81, 9.429, 3.81], [-7.62, 14.817, 3.81], [0.0, 4.041, 3.81], [-5.715, 13.47, 3.81], [-1.905, 8.082, 3.81], [-5.715, 8.082, 3.81], [1.905, 2.694, 3.81], [-1.905, 2.694, 3.81], [-5.733, 12.126, 5.723], [-1.888, 6.755, 5.716], [-5.71, 6.744, 5.717], [-9.538, 12.113, 5.721], [1.927, 6.751, 5.709], [-7.638, 10.756, 5.745], [-3.795, 5.393, 5.735], [-3.827, 10.815, 5.645], [0.009, -0.038, 5.75], [0.02, 5.414, 5.662], [-7.646, 14.788, 7.639], [-3.791, 9.411, 7.548], [0.05, 4.081, 7.603], [-7.648, 9.43, 7.672], [-3.78, 4.126, 7.69], [-1.887, 2.766, 7.563], [-1.838, 8.124, 7.615], [-5.756, 13.462, 7.666], [-5.741, 8.102, 7.618], [-9.488, 13.357, 7.7], [0.074, 5.957, 8.908], [-3.743, 11.206, 8.9], [-7.777, 10.755, 9.662], [-1.874, 6.863, 9.552], [-5.726, 12.062, 9.559], [3.506, 5.116, 9.78], [-9.679, 12.1, 9.634], [1.971, 6.896, 9.517], [-3.734, 5.399, 9.746], [-5.644, 6.806, 9.576], [-1.063, 3.894, 10.531], [-5.243, 9.294, 10.925], [2.066, 3.436, 10.968], [-6.413, 13.912, 11.636], [-7.792, 9.695, 11.677], [-1.852, 8.538, 11.754], [-3.339, 4.515, 11.821], [-3.782, 12.44, 11.624], [-9.082, 11.754, 12.944], [1.623, 7.32, 12.411], [0.475, 3.018, 12.618], [-4.951, 5.848, 13.581], [-3.655, 10.162, 12.961], [2.521, 4.201, 14.004], [-6.32, 10.326, 13.871], [-6.908, 13.091, 14.158], [1.122, 6.361, 14.86], [-9.856, 9.467, 16.207], [-0.321, 2.108, 15.494], [-1.095, 5.121, 13.824], [-3.23, 8.945, 15.403], [-4.298, 12.294, 14.972], [1.562, 4.847, 17.122], [-0.148, 7.609, 16.966], [-3.805, 5.757, 16.843], [-6.204, 8.788, 17.235], [-7.677, 12.163, 16.685], [-1.265, 4.4, 19.598], [-3.106, 7.902, 19.393], [-3.394, 11.125, 18.274], [-9.21, 8.711, 19.921], [-10.576, 12.187, 18.949], [-4.521, 4.358, 20.143], [-5.671, 7.162, 21.109], [-6.036, 10.615, 20.128], [-8.458, 14.758, 20.169], [2.808, 7.236, 22.124]]}}, {"contact_face": "(310)", "contact_strains_percent": [4.2, -6.8], "area_angstrom2": 82.1, "formula": "Na30S58Zn50", "electron_barrier_eV": -0.0, "hole_barrier_eV": 3.36, "interface_energy_J_per_m2": -1.6, "depth_of_the_deepest_atom_whose_bonding_differs_from_the_bulks_angstrom": 3.9, "k_mesh": [4, 2, 1], "largest_force_eV_per_angstrom": 0.105, "relaxation_settled": true, "thickest_mixed_layer_angstrom": 6.3, "contact_atoms": 30, "contact_atoms_over_3.6_angstrom_from_the_semiconductors": 1, "structure_from_the_learned_potential": {"lattice_angstrom": [[3.81, 5.388, 0.0], [-11.43, 5.388, 0.0], [4.569, 0.603, 37.193]], "species": ["S", "S", "Na", "Na", "Na", "S", "Zn", "S", "Na", "Na", "S", "Zn", "S", "Na", "Na", "Na", "Zn", "S", "S", "Zn", "Zn", "Na", "S", "S", "S", "S", "Zn", "Zn", "Zn", "Zn", "Zn", "Zn", "Zn", "S", "S", "S", "S", "S", "S", "S", "S", "Zn", "Zn", "Zn", "Zn", "S", "S", "S", "S", "Zn", "Zn", "Zn", "Zn", "S", "S", "S", "S", "Zn", "Zn", "Zn", "Zn", "S", "S", "S", "S", "Zn", "Zn", "Zn", "Zn", "S", "S", "S", "S", "Zn", "Zn", "Zn", "Zn", "S", "S", "S", "S", "Zn", "Zn", "Zn", "Zn", "S", "S", "S", "S", "Zn", "Zn", "Zn", "Zn", "S", "S", "S", "Zn", "S", "Zn", "Zn", "Zn", "Zn", "Zn", "Zn", "S", "S", "S", "S", "Zn", "Na", "Na", "Na", "Zn", "Na", "Na", "S", "Na", "S", "Na", "S", "S", "Na", "Zn", "Na", "S", "Na", "Na", "Na", "S", "Na", "Na", "Na", "Na", "Na", "Na", "Na", "Na", "Na"], "cartesian_positions_angstrom": [[2.064, 5.874, -16.63], [-5.666, 3.594, -16.094], [-6.902, 6.082, -15.897], [-0.639, 6.538, -15.836], [1.232, 3.483, -15.255], [-9.63, 6.115, -14.747], [3.386, 5.632, -14.806], [-1.281, 4.245, -14.449], [-4.039, 9.076, -14.276], [-4.078, 4.832, -14.056], [-5.725, 7.051, -13.654], [-0.136, 5.358, -12.81], [2.4, 4.724, -12.979], [-1.755, 2.364, -12.429], [-8.238, 7.448, -12.742], [-10.344, 5.252, -12.092], [-5.214, 7.548, -11.57], [-7.9, 4.206, -11.502], [-3.941, 3.886, -11.439], [-0.136, 6.715, -10.875], [-6.001, 3.228, -10.891], [1.166, 4.243, -10.189], [-1.82, 1.562, -9.704], [-9.536, 6.899, -9.718], [-2.05, 6.823, -9.504], [-5.726, 6.683, -9.548], [-3.793, 5.246, -9.557], [-7.732, 5.461, -9.46], [-0.004, 0.461, -9.006], [-1.858, 2.729, -7.652], [-5.682, 8.094, -7.634], [-1.903, 8.092, -7.541], [1.825, 2.756, -7.542], [-0.005, 4.104, -7.706], [-7.617, 9.435, -7.644], [-7.629, 4.08, -7.619], [-3.809, 4.027, -7.604], [-5.714, 6.75, -5.743], [-1.9, 6.72, -5.699], [-9.522, 6.728, -5.73], [-1.912, 1.361, -5.748], [-7.614, 5.402, -5.684], [-3.805, 5.39, -5.701], [-0.024, 0.02, -5.671], [0.016, 5.348, -5.758], [-7.62, 4.041, -3.81], [-3.81, 4.041, -3.81], [-7.62, 9.429, -3.81], [0.0, 4.041, -3.81], [-5.715, 8.082, -3.81], [-5.715, 2.694, -3.81], [-9.525, 8.082, -3.81], [-1.905, 2.694, -3.81], [-5.715, 6.735, -1.905], [-1.905, 6.735, -1.905], [-9.525, 6.735, -1.905], [-1.905, 1.347, -1.905], [-7.62, 5.388, -1.905], [-3.81, 5.388, -1.905], [0.0, 0.0, -1.905], [0.0, 5.388, -1.905], [-7.62, 4.041, 0.0], [-3.81, 4.041, 0.0], [-7.62, 9.429, 0.0], [0.0, 4.041, 0.0], [-5.715, 8.082, 0.0], [-5.715, 2.694, 0.0], [-9.525, 8.082, 0.0], [-1.905, 2.694, 0.0], [-5.715, 6.735, 1.905], [-1.905, 6.735, 1.905], [-9.525, 6.735, 1.905], [-1.905, 1.347, 1.905], [-7.62, 5.388, 1.905], [-3.81, 5.388, 1.905], [0.0, 0.0, 1.905], [0.0, 5.388, 1.905], [-7.62, 4.041, 3.81], [-3.81, 4.041, 3.81], [-7.62, 9.429, 3.81], [0.0, 4.041, 3.81], [-5.715, 8.082, 3.81], [-5.715, 2.694, 3.81], [1.905, 2.694, 3.81], [-1.905, 2.694, 3.81], [-5.714, 6.727, 5.754], [-1.937, 6.783, 5.757], [-9.511, 6.703, 5.714], [-1.892, 1.335, 5.75], [-7.602, 5.333, 5.76], [-3.815, 5.377, 5.712], [0.024, -0.027, 5.677], [-0.038, 5.456, 5.6], [-7.546, 9.322, 7.613], [0.004, 4.032, 7.539], [-7.66, 4.121, 7.822], [-1.95, 8.184, 7.623], [-3.829, 4.107, 7.7], [-1.993, 2.764, 7.562], [-9.481, 8.056, 7.561], [-5.56, 7.919, 7.729], [-0.036, 5.951, 8.733], [-0.096, 0.363, 8.885], [-7.675, 5.574, 9.785], [-1.928, 6.785, 9.531], [-1.953, 1.408, 9.619], [-9.652, 6.849, 9.564], [-5.621, 6.666, 9.701], [-3.622, 5.134, 9.878], [-0.076, 3.342, 10.213], [-5.848, 3.526, 11.122], [-6.376, 9.032, 10.837], [-3.022, 3.798, 11.906], [-1.318, 6.028, 12.115], [-9.859, 7.044, 12.336], [-0.738, 3.478, 12.749], [-1.846, 0.913, 12.644], [-7.966, 4.884, 12.096], [-5.041, 6.308, 12.377], [-4.328, 2.725, 13.5], [-8.167, 9.288, 12.89], [-2.942, 9.041, 14.359], [-9.959, 4.211, 13.963], [-2.2, 3.739, 15.092], [-5.156, 7.617, 14.754], [1.165, 3.475, 14.878], [-0.624, 6.936, 16.056], [-7.623, 6.86, 14.204], [-9.875, 6.057, 15.38], [-0.846, 0.607, 16.999], [-4.237, 5.944, 16.78], [-5.921, 9.076, 17.019], [-0.303, 4.701, 18.511], [-2.75, 8.819, 18.443], [-8.8, 6.98, 17.828], [-2.991, 3.102, 19.381], [-5.851, 6.594, 19.779], [-8.845, 9.226, 20.37]]}, "structure_relaxed_in_r2scan": {"lattice_angstrom": [[3.81, 5.388, 0.0], [-11.43, 5.388, 0.0], [4.568, 0.552, 37.199]], "species": ["S", "S", "Na", "Na", "Na", "S", "Zn", "S", "Na", "Na", "S", "Zn", "S", "Na", "Na", "Na", "Zn", "S", "S", "Zn", "Zn", "Na", "S", "S", "S", "S", "Zn", "Zn", "Zn", "Zn", "Zn", "Zn", "Zn", "S", "S", "S", "S", "S", "S", "S", "S", "Zn", "Zn", "Zn", "Zn", "S", "S", "S", "S", "Zn", "Zn", "Zn", "Zn", "S", "S", "S", "S", "Zn", "Zn", "Zn", "Zn", "S", "S", "S", "S", "Zn", "Zn", "Zn", "Zn", "S", "S", "S", "S", "Zn", "Zn", "Zn", "Zn", "S", "S", "S", "S", "Zn", "Zn", "Zn", "Zn", "S", "S", "S", "S", "Zn", "Zn", "Zn", "Zn", "S", "S", "S", "Zn", "S", "Zn", "Zn", "Zn", "Zn", "Zn", "Zn", "S", "S", "S", "S", "Zn", "Na", "Na", "Na", "Zn", "Na", "Na", "S", "Na", "S", "Na", "S", "S", "Na", "Zn", "Na", "S", "Na", "Na", "Na", "S", "Na", "Na", "Na", "Na", "Na", "Na", "Na", "Na", "Na"], "cartesian_positions_angstrom": [[2.0, 5.911, -16.569], [-5.651, 3.606, -16.056], [-6.731, 6.16, -16.082], [-0.74, 6.528, -15.946], [1.211, 3.481, -15.366], [-9.701, 6.137, -14.693], [3.333, 5.668, -14.807], [-1.262, 4.258, -14.392], [-4.084, 9.11, -14.422], [-4.084, 4.808, -14.096], [-5.681, 7.056, -13.601], [-0.079, 5.326, -12.821], [2.367, 4.711, -12.931], [-1.702, 2.351, -12.473], [-8.214, 7.472, -12.879], [-10.35, 5.201, -12.18], [-5.226, 7.559, -11.533], [-7.907, 4.221, -11.474], [-3.936, 3.871, -11.411], [-0.14, 6.768, -10.931], [-6.014, 3.21, -10.934], [1.162, 4.225, -10.231], [-1.818, 1.542, -9.687], [-9.531, 6.891, -9.643], [-2.051, 6.802, -9.509], [-5.734, 6.674, -9.505], [-3.798, 5.243, -9.561], [-7.733, 5.441, -9.469], [-0.004, 0.434, -9.026], [-1.869, 2.722, -7.674], [-5.681, 8.083, -7.637], [-1.903, 8.071, -7.571], [1.83, 2.735, -7.556], [-0.001, 4.088, -7.682], [-7.616, 9.427, -7.622], [-7.628, 4.066, -7.602], [-3.814, 4.021, -7.588], [-5.715, 6.746, -5.723], [-1.9, 6.721, -5.693], [-9.522, 6.727, -5.71], [-1.911, 1.36, -5.734], [-7.614, 5.398, -5.698], [-3.805, 5.39, -5.713], [-0.025, 0.02, -5.68], [0.017, 5.351, -5.771], [-7.62, 4.041, -3.81], [-3.81, 4.041, -3.81], [-7.62, 9.429, -3.81], [0.0, 4.041, -3.81], [-5.715, 8.082, -3.81], [-5.715, 2.694, -3.81], [-9.525, 8.082, -3.81], [-1.905, 2.694, -3.81], [-5.715, 6.735, -1.905], [-1.905, 6.735, -1.905], [-9.525, 6.735, -1.905], [-1.905, 1.347, -1.905], [-7.62, 5.388, -1.905], [-3.81, 5.388, -1.905], [0.0, 0.0, -1.905], [0.0, 5.388, -1.905], [-7.62, 4.041, 0.0], [-3.81, 4.041, 0.0], [-7.62, 9.429, 0.0], [0.0, 4.041, 0.0], [-5.715, 8.082, 0.0], [-5.715, 2.694, 0.0], [-9.525, 8.082, 0.0], [-1.905, 2.694, 0.0], [-5.715, 6.735, 1.905], [-1.905, 6.735, 1.905], [-9.525, 6.735, 1.905], [-1.905, 1.347, 1.905], [-7.62, 5.388, 1.905], [-3.81, 5.388, 1.905], [0.0, 0.0, 1.905], [0.0, 5.388, 1.905], [-7.62, 4.041, 3.81], [-3.81, 4.041, 3.81], [-7.62, 9.429, 3.81], [0.0, 4.041, 3.81], [-5.715, 8.082, 3.81], [-5.715, 2.694, 3.81], [1.905, 2.694, 3.81], [-1.905, 2.694, 3.81], [-5.708, 6.74, 5.731], [-1.933, 6.781, 5.724], [-9.502, 6.702, 5.688], [-1.886, 1.326, 5.712], [-7.589, 5.338, 5.791], [-3.812, 5.388, 5.732], [0.026, -0.022, 5.691], [-0.036, 5.447, 5.643], [-7.551, 9.331, 7.581], [-0.022, 3.979, 7.508], [-7.621, 4.137, 7.808], [-1.923, 8.156, 7.651], [-3.822, 4.116, 7.671], [-2.03, 2.694, 7.608], [-9.496, 8.058, 7.555], [-5.545, 7.962, 7.717], [0.002, 6.037, 8.563], [-0.045, 0.292, 8.995], [-7.615, 5.656, 9.815], [-1.892, 6.745, 9.527], [-1.912, 1.347, 9.628], [-9.619, 6.86, 9.538], [-5.568, 6.715, 9.655], [-3.606, 5.165, 9.876], [-0.036, 3.433, 10.216], [-5.854, 3.452, 11.117], [-6.245, 8.969, 11.075], [-2.985, 3.767, 11.799], [-1.314, 6.026, 12.188], [-9.914, 7.022, 12.387], [-0.766, 3.48, 12.718], [-1.894, 0.974, 12.876], [-7.827, 4.98, 12.036], [-5.082, 6.165, 12.471], [-4.292, 2.777, 13.419], [-8.274, 9.326, 12.867], [-2.931, 8.933, 14.423], [-10.265, 4.221, 14.188], [-2.258, 3.867, 15.105], [-5.269, 7.716, 14.682], [1.081, 3.541, 14.99], [-0.652, 6.981, 16.051], [-7.695, 6.799, 14.296], [-10.032, 6.126, 15.401], [-0.889, 0.731, 17.101], [-4.293, 5.992, 16.744], [-5.925, 9.04, 17.104], [-0.336, 4.91, 18.576], [-2.595, 8.722, 18.333], [-8.722, 6.85, 17.852], [-2.923, 3.176, 19.242], [-5.832, 6.534, 19.788], [-8.864, 9.223, 20.331]]}}, {"contact_face": "(100)", "contact_strains_percent": [0.9, -4.9], "area_angstrom2": 102.6, "formula": "Na42S66Zn57", "electron_barrier_eV": 0.59, "hole_barrier_eV": 2.77, "interface_energy_J_per_m2": -1.67, "rough_electron_barriers_at_the_semiconductors_upper_and_lower_faces_from_the_field_in_its_middle_eV": [0.99, 0.2], "depth_of_the_deepest_atom_whose_bonding_differs_from_the_bulks_angstrom": 4.3, "k_mesh": [4, 2, 1], "largest_force_eV_per_angstrom": 0.109, "relaxation_settled": true, "thickest_mixed_layer_angstrom": 6.9, "contact_atoms": 42, "contact_atoms_over_3.6_angstrom_from_the_semiconductors": 4, "structure_from_the_learned_potential": {"lattice_angstrom": [[-7.62, 5.388, 0.0], [-3.81, -10.776, 0.0], [0.631, -4.862, 36.967]], "species": ["S", "S", "Zn", "S", "Zn", "Na", "Na", "Na", "Na", "Na", "Na", "S", "Na", "S", "Zn", "Na", "S", "Zn", "Na", "Na", "S", "S", "Na", "S", "S", "Zn", "Zn", "Na", "Zn", "Zn", "Zn", "Zn", "S", "S", "S", "S", "S", "Zn", "S", "S", "S", "S", "S", "Zn", "Zn", "Zn", "Zn", "Zn", "S", "S", "S", "S", "S", "Zn", "Zn", "Zn", "Zn", "Zn", "S", "S", "S", "S", "S", "Zn", "Zn", "Zn", "Zn", "Zn", "S", "S", "S", "S", "S", "Zn", "Zn", "Zn", "Zn", "Zn", "S", "S", "S", "S", "S", "Zn", "Zn", "Zn", "Zn", "Zn", "S", "S", "S", "S", "S", "Zn", "Zn", "Zn", "Zn", "Zn", "S", "S", "S", "S", "S", "Zn", "Zn", "Zn", "Zn", "Zn", "S", "S", "S", "S", "Zn", "Zn", "S", "Zn", "Zn", "Zn", "Zn", "Zn", "Zn", "S", "S", "S", "S", "S", "Zn", "Na", "Na", "Na", "Zn", "Na", "Zn", "Na", "Na", "Na", "S", "S", "S", "Na", "Na", "S", "Na", "Na", "S", "Na", "S", "Na", "Na", "Na", "Na", "Na", "Na", "Na", "Na", "Na", "Na", "Na", "Na", "Na", "Na", "Na", "Na", "Na", "Na"], "cartesian_positions_angstrom": [[-7.496, -5.526, -15.831], [-9.963, -2.199, -15.692], [-5.452, 0.077, -14.028], [-3.795, -4.419, -13.812], [-4.79, -2.249, -14.351], [-9.668, -4.82, -14.03], [-8.167, -1.302, -13.442], [-6.418, -4.923, -13.403], [-3.197, 1.179, -12.27], [-3.704, -7.138, -13.475], [-2.174, -2.778, -12.491], [-0.691, -0.32, -12.69], [-6.296, 2.734, -12.146], [-8.378, -5.892, -11.781], [-3.869, -9.432, -11.326], [-5.505, -1.327, -11.308], [-9.872, -2.472, -11.114], [-7.996, -3.815, -10.983], [-1.094, -1.056, -10.004], [-3.597, -5.405, -10.251], [-5.966, -3.704, -9.942], [-1.706, -3.658, -9.827], [-6.542, -6.497, -9.978], [-5.657, -9.17, -9.698], [-5.622, 1.412, -9.678], [-7.626, 0.486, -9.112], [-3.699, 0.467, -8.985], [-9.461, -5.091, -8.675], [-5.777, -2.748, -7.827], [-1.834, -2.716, -7.635], [-5.685, 2.662, -7.566], [-5.658, -8.043, -7.499], [-7.635, -1.254, -7.659], [-3.914, -6.554, -7.723], [-3.793, -1.366, -7.678], [-7.549, 4.049, -7.625], [-7.617, -6.763, -7.586], [-9.652, -2.194, -7.161], [-5.737, -3.957, -5.815], [-5.696, 1.306, -5.712], [-1.925, -4.039, -5.752], [-5.699, -9.467, -5.718], [-9.514, -4.019, -5.806], [-3.801, -0.038, -5.688], [-7.556, -5.407, -5.702], [0.001, -0.043, -5.703], [-3.87, -5.351, -5.697], [-7.619, 0.036, -5.642], [-3.81, -1.347, -3.81], [-7.62, -6.735, -3.81], [-7.62, 4.041, -3.81], [-3.81, -6.735, -3.81], [-7.62, -1.347, -3.81], [-5.715, -8.082, -3.81], [-5.715, -2.694, -3.81], [-9.525, -2.694, -3.81], [-1.905, -2.694, -3.81], [-5.715, 2.694, -3.81], [-5.715, -9.429, -1.905], [-5.715, -4.041, -1.905], [-9.525, -4.041, -1.905], [-1.905, -4.041, -1.905], [-5.715, 1.347, -1.905], [-3.81, -5.388, -1.905], [-3.81, 0.0, -1.905], [-7.62, 0.0, -1.905], [-3.81, -10.776, -1.905], [-7.62, -5.388, -1.905], [-3.81, -6.735, 0.0], [-3.81, -1.347, 0.0], [-7.62, -1.347, 0.0], [-7.62, 4.041, 0.0], [-7.62, -6.735, 0.0], [-1.905, -2.694, 0.0], [-5.715, -8.082, 0.0], [-5.715, 2.694, 0.0], [-9.525, -2.694, 0.0], [-5.715, -2.694, 0.0], [-1.905, -4.041, 1.905], [-5.715, -9.429, 1.905], [-5.715, 1.347, 1.905], [-9.525, -4.041, 1.905], [-5.715, -4.041, 1.905], [-3.81, -10.776, 1.905], [-3.81, -5.388, 1.905], [-7.62, -5.388, 1.905], [-7.62, 0.0, 1.905], [-3.81, 0.0, 1.905], [-7.62, 4.041, 3.81], [-3.81, -6.735, 3.81], [-7.62, -6.735, 3.81], [-7.62, -1.347, 3.81], [-3.81, -1.347, 3.81], [-9.525, -2.694, 3.81], [-1.905, -2.694, 3.81], [-5.715, -2.694, 3.81], [-5.715, 2.694, 3.81], [-5.715, -8.082, 3.81], [-9.516, -4.054, 5.729], [-1.904, -4.016, 5.755], [-5.742, -4.031, 5.741], [-5.724, 1.35, 5.752], [-5.688, -9.432, 5.744], [-7.624, 0.002, 5.704], [0.02, -0.012, 5.687], [-3.804, 0.025, 5.663], [-7.628, -5.451, 5.759], [-3.823, -5.33, 5.617], [-3.801, -6.706, 7.572], [-7.662, -6.733, 7.706], [-3.776, -1.308, 7.612], [-7.626, -1.3, 7.644], [-5.8, -8.011, 7.568], [-5.745, -2.633, 7.603], [-7.602, 4.011, 7.681], [-9.428, -2.732, 7.618], [-1.887, -2.716, 7.688], [-5.665, 2.635, 7.688], [-3.76, -4.78, 8.799], [-3.795, -10.323, 8.998], [-3.86, 0.401, 9.084], [-5.606, -3.785, 9.613], [-1.918, 1.474, 9.686], [-9.532, -3.921, 9.632], [-1.824, -4.028, 9.689], [-5.82, 1.315, 9.735], [-7.633, -0.387, 9.829], [-7.487, -5.72, 10.192], [-3.667, -7.369, 10.19], [-7.796, 3.245, 10.878], [-7.239, -2.731, 11.061], [-3.731, -3.941, 11.821], [-8.541, -0.861, 12.189], [-5.309, -8.942, 12.539], [-9.889, -3.942, 12.403], [-5.385, 1.068, 12.418], [-3.188, -6.769, 12.703], [-7.298, -4.373, 12.745], [-7.734, 4.818, 13.249], [-8.814, -6.44, 13.986], [-0.848, -2.876, 14.544], [-3.614, -3.205, 14.437], [-5.264, -5.566, 14.066], [-6.258, -2.378, 14.303], [-7.379, 0.09, 13.967], [-2.801, -0.593, 14.259], [-3.577, 2.032, 14.208], [-9.84, -0.352, 15.091], [-7.816, -4.313, 17.212], [-6.537, -7.84, 16.721], [-7.632, 6.07, 15.822], [-5.569, 0.966, 15.969], [-4.158, -3.173, 17.056], [-4.976, -4.929, 19.967], [-10.677, -2.159, 18.624], [-9.825, -6.689, 18.462], [-2.638, -0.287, 18.487], [-8.719, 1.602, 18.567], [-6.921, -1.533, 18.941], [-8.562, -4.213, 21.283], [-6.638, -7.674, 20.726], [-7.908, 5.556, 20.872], [-5.285, 1.336, 19.781], [-3.841, -2.163, 21.589], [-9.354, 0.108, 21.844]]}, "structure_relaxed_in_r2scan": {"lattice_angstrom": [[-7.62, 5.388, 0.0], [-3.81, -10.776, 0.0], [0.656, -4.784, 37.022]], "species": ["S", "S", "Zn", "S", "Zn", "Na", "Na", "Na", "Na", "Na", "Na", "S", "Na", "S", "Zn", "Na", "S", "Zn", "Na", "Na", "S", "S", "Na", "S", "S", "Zn", "Zn", "Na", "Zn", "Zn", "Zn", "Zn", "S", "S", "S", "S", "S", "Zn", "S", "S", "S", "S", "S", "Zn", "Zn", "Zn", "Zn", "Zn", "S", "S", "S", "S", "S", "Zn", "Zn", "Zn", "Zn", "Zn", "S", "S", "S", "S", "S", "Zn", "Zn", "Zn", "Zn", "Zn", "S", "S", "S", "S", "S", "Zn", "Zn", "Zn", "Zn", "Zn", "S", "S", "S", "S", "S", "Zn", "Zn", "Zn", "Zn", "Zn", "S", "S", "S", "S", "S", "Zn", "Zn", "Zn", "Zn", "Zn", "S", "S", "S", "S", "S", "Zn", "Zn", "Zn", "Zn", "Zn", "S", "S", "S", "S", "Zn", "Zn", "S", "Zn", "Zn", "Zn", "Zn", "Zn", "Zn", "S", "S", "S", "S", "S", "Zn", "Na", "Na", "Na", "Zn", "Na", "Zn", "Na", "Na", "Na", "S", "S", "S", "Na", "Na", "S", "Na", "Na", "S", "Na", "S", "Na", "Na", "Na", "Na", "Na", "Na", "Na", "Na", "Na", "Na", "Na", "Na", "Na", "Na", "Na", "Na", "Na", "Na"], "cartesian_positions_angstrom": [[-7.603, -5.638, -15.623], [-9.854, -2.193, -15.635], [-5.246, 0.228, -14.129], [-3.848, -4.248, -14.175], [-4.817, -2.111, -14.458], [-9.783, -4.621, -13.93], [-7.739, -1.205, -13.88], [-6.42, -4.878, -13.278], [-3.203, 0.89, -12.259], [-3.009, -6.613, -13.136], [-2.373, -2.749, -12.464], [-0.763, -0.462, -12.869], [-6.282, 2.903, -12.336], [-8.693, -5.352, -11.479], [-4.367, -8.889, -12.078], [-5.677, -1.275, -11.329], [-8.556, -1.338, -11.201], [-7.802, -3.416, -10.81], [-0.763, -0.911, -10.179], [-3.468, -5.486, -10.028], [-5.755, -3.746, -9.863], [-1.753, -3.489, -9.82], [-6.654, -6.571, -10.136], [-5.794, -9.274, -9.663], [-5.767, 1.364, -9.702], [-7.838, 0.22, -9.575], [-3.838, 0.422, -8.999], [-9.426, -5.116, -8.771], [-5.763, -2.724, -7.802], [-1.851, -2.66, -7.686], [-5.746, 2.623, -7.645], [-5.707, -8.153, -7.584], [-7.626, -1.225, -7.656], [-3.887, -6.702, -7.652], [-3.831, -1.348, -7.597], [-7.549, 4.081, -7.618], [-7.634, -6.81, -7.598], [-9.561, -2.225, -7.099], [-5.741, -3.985, -5.79], [-5.709, 1.334, -5.702], [-1.925, -4.016, -5.76], [-5.711, -9.468, -5.689], [-9.496, -4.057, -5.755], [-3.821, -0.017, -5.681], [-7.55, -5.448, -5.744], [-0.009, -0.035, -5.716], [-3.861, -5.354, -5.733], [-7.618, 0.048, -5.68], [-3.81, -1.347, -3.81], [-7.62, -6.735, -3.81], [-7.62, 4.041, -3.81], [-3.81, -6.735, -3.81], [-7.62, -1.347, -3.81], [-5.715, -8.082, -3.81], [-5.715, -2.694, -3.81], [-9.525, -2.694, -3.81], [-1.905, -2.694, -3.81], [-5.715, 2.694, -3.81], [-5.715, -9.429, -1.905], [-5.715, -4.041, -1.905], [-9.525, -4.041, -1.905], [-1.905, -4.041, -1.905], [-5.715, 1.347, -1.905], [-3.81, -5.388, -1.905], [-3.81, 0.0, -1.905], [-7.62, 0.0, -1.905], [-3.81, -10.776, -1.905], [-7.62, -5.388, -1.905], [-3.81, -6.735, 0.0], [-3.81, -1.347, 0.0], [-7.62, -1.347, 0.0], [-7.62, 4.041, 0.0], [-7.62, -6.735, 0.0], [-1.905, -2.694, 0.0], [-5.715, -8.082, 0.0], [-5.715, 2.694, 0.0], [-9.525, -2.694, 0.0], [-5.715, -2.694, 0.0], [-1.905, -4.041, 1.905], [-5.715, -9.429, 1.905], [-5.715, 1.347, 1.905], [-9.525, -4.041, 1.905], [-5.715, -4.041, 1.905], [-3.81, -10.776, 1.905], [-3.81, -5.388, 1.905], [-7.62, -5.388, 1.905], [-7.62, 0.0, 1.905], [-3.81, 0.0, 1.905], [-7.62, 4.041, 3.81], [-3.81, -6.735, 3.81], [-7.62, -6.735, 3.81], [-7.62, -1.347, 3.81], [-3.81, -1.347, 3.81], [-9.525, -2.694, 3.81], [-1.905, -2.694, 3.81], [-5.715, -2.694, 3.81], [-5.715, 2.694, 3.81], [-5.715, -8.082, 3.81], [-9.507, -4.046, 5.713], [-1.908, -4.035, 5.65], [-5.726, -4.007, 5.773], [-5.78, 1.383, 5.72], [-5.681, -9.407, 5.717], [-7.653, -0.009, 5.759], [0.02, 0.007, 5.681], [-3.836, 0.122, 5.599], [-7.607, -5.419, 5.775], [-3.817, -5.373, 5.751], [-3.781, -6.658, 7.681], [-7.655, -6.794, 7.639], [-3.843, -1.168, 7.477], [-7.645, -1.302, 7.73], [-5.685, -7.954, 7.57], [-5.696, -2.617, 7.694], [-7.66, 4.024, 7.645], [-9.525, -2.674, 7.604], [-2.001, -2.726, 7.605], [-5.725, 2.662, 7.678], [-2.988, -3.941, 9.285], [-3.823, -10.282, 8.956], [-3.84, 0.456, 9.013], [-5.352, -3.65, 9.748], [-1.924, 1.498, 9.656], [-9.533, -3.955, 9.575], [-1.625, -4.666, 11.083], [-5.811, 1.302, 9.746], [-7.49, -0.476, 9.954], [-7.284, -5.612, 10.002], [-3.286, -7.057, 10.342], [-7.919, 3.127, 10.565], [-7.038, -2.75, 11.186], [-4.195, -4.409, 12.182], [-8.616, -1.105, 12.48], [-5.276, -9.198, 12.506], [-9.766, -4.237, 12.285], [-5.474, 0.724, 12.493], [-3.186, -7.286, 13.108], [-7.108, -4.66, 12.679], [-7.672, 4.524, 13.143], [-8.75, -6.77, 13.751], [-1.084, -3.369, 13.622], [-3.652, -3.454, 14.655], [-5.323, -5.97, 14.408], [-6.304, -2.71, 14.436], [-7.362, -0.261, 14.259], [-2.704, -0.859, 14.486], [-3.578, 1.725, 14.22], [-9.863, -0.491, 15.351], [-7.614, -4.656, 17.388], [-6.654, -8.14, 16.701], [-7.355, 5.872, 15.598], [-5.651, 0.971, 16.004], [-4.214, -2.997, 17.193], [-4.839, -5.03, 19.96], [-10.841, -2.452, 18.57], [-9.896, -6.699, 18.64], [-2.562, -0.236, 18.743], [-8.732, 1.696, 18.431], [-7.146, -1.463, 18.628], [-8.691, -4.162, 21.088], [-6.608, -7.833, 20.617], [-8.033, 4.954, 21.346], [-5.375, 1.254, 19.961], [-4.05, -2.135, 21.304], [-9.222, 0.181, 21.796]]}}], "notes_on_the_results": {"notes": ["in cells 1, 2, 3 and 4 the two interfaces together are rich in the semiconductor's anions, as the search could choose among a face's endings and add atoms; a real contact with fewer to draw on could have another barrier", "at electron barriers under 0.21 eV the Fermi level is inside r²SCAN's own conduction band, whose electrons may hold the barrier up", "in all of its cells the two crystals have mixed, so the interface isn't abrupt: the barrier there is that of the mixed layer found, and not of the contact's own crystal and face, and the interface energy includes the heat of that reaction, as far as this thin cell and short search let it go", "the search could add or remove atoms at the chemical potentials given, as if from a reservoir, and the interface energy includes what that gained; had the two crystals been their only source, with pure elements left over, the same cells would give −0.94 J/m², or less if those elements reacted in turn", "in cells 1, 2, 3 and 4 the thin contact has sheared, changed its structure or lost its order, as most atoms in its middle have left its crystal's sites, and the interface energy includes what that gained", "the calculated gap is 0.2 to 0.4 eV narrower than the measured one"]}, "run_times": ["structure search with the learned potential PET-MAD, 4 runs (127 to 176 atoms): 574 to 795 s each on 16 vCPUs (AMD EPYC).", "r²SCAN relaxation in our DFT code, 4 runs (127 to 176 atoms): 188 to 937 s each on 16 vCPUs (AMD EPYC).", "r²SCAN single point in our DFT code (127 atoms): 544 s on 16 vCPUs (AMD EPYC).", "r²SCAN single point in our DFT code, 3 runs (138 to 176 atoms): 91 to 202 s each on 16 vCPUs (AMD EPYC, Intel Xeon)."]}